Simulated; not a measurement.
{"formula": "Pr5Sn3", "space_group": "P6_3/mcm", "property": "relaxed structure and formation energy", "method": {"name": "r²SCAN", "program": "our DFT code", "known_error": "On compounds of trivalent lanthanides with 4f in the core in our tests, it missed measured volumes by 1.5% and five formation enthalpies by 0.1 eV per atom on average. Its competing phases and elements may have used one too. Put on one zero, their energies agreed within 0.13 meV per atom in nine of ten, but about one magnetic run in fifty ended in another state."}, "notes": ["A learned potential took the relaxation's first steps, and DFT finished it. No distortion of lower symmetry was looked for, except any that an order of spins or orbitals brings, so the crystal may be unstable against one.", "The values with spin–orbit coupling rest on a further run, with no atom moved and the spins started along c. All the others leave it out. The coupling's change in the states at the Fermi level is from a coarse mesh of k-points, which in our tests left it up to 0.06 per eV per atom off.", "The hull is built from a list of measured and predicted phases of these elements, in the same method. Most of those were relaxed by a learned potential and then loosely by DFT, which in a few left the potential's cell as it was.", "The states at the Fermi level are averaged over about 0.1 eV.", "A label such as Pr1 counts that element's sites, in the structure's order.", "The formation energy is relative to double hcp Pr and grey Sn.", "Pr is calculated as trivalent, with its 4f electrons held in the core, so their moment and levels are left out. Its PAW file is pslibrary's, regenerated with an added f projector that was set by agreement with VASP.", "Holding 4f in the core leaves false steps in formation energy from one lanthanide to the next. The energy above the hull mostly cancels these steps. r²SCAN puts grey tin, the reference for Sn, about 0.1 eV per atom too far below white tin, the metal (against the real difference in Mehl et al., arXiv:2010.07168). So a metal's formation energy can be about 0.1 eV too high for each Sn atom, as our fit to measured intermetallics also finds, with a wide scatter. That changes its energy above the hull only where elemental Sn is a competing phase. A frozen 4f shell overstates the lanthanides' contraction. In our r²SCAN tests against measured cells, insulators' volumes were typically 2% too large with Pr or Nd and 1 to 2% too small with Dy to Tm, against 0.5% too large with Y, La or Lu.", "Its values with spin–orbit coupling are our DFT code's without it, plus the changes that VASP finds in r²SCAN, since our DFT code can't add it with our PAW files that hold 4f electrons in the core."], "caution": "Some of these results are doubtful; see the notes after them.", "values": {"formation_energy_eV_per_atom": -0.808, "energy_above_hull_meV_per_atom": 0, "band_gap_eV": 0.0, "states_at_fermi_level_per_eV_per_atom": 0.72, "unenhanced_sommerfeld_coefficient_mJ_per_K2_per_mol_of_atoms": 1.69, "density_g_per_cm3": 6.67, "volume_Å3_per_atom": 33.02, "magnetic_order_without_4f_moments": "ferromagnetic", "kind_of_order_is_decided_in_this_method": false, "net_moment_without_4f_moments_μB_per_formula_unit": 0.69, "formation_energy_with_spin_orbit_eV_per_atom": -0.804, "band_gap_with_spin_orbit_eV": 0.0, "states_at_fermi_level_with_spin_orbit_per_eV_per_atom": 0.77, "dimensions_of_bonding": 3, "is_polar": false, "nearest_neighbours_Å": {"Pr–Sn": 3.22}, "neighbours": {"Pr1": "6 Sn at 3.37 Å and 8 Pr (2 at 3.47 and 6 at 4.02 Å)", "Pr2": "5 Sn (2 at 3.22, 1 at 3.41 and 2 at 3.75 Å) and 10 Pr (2 at 3.95, 4 at 4.02 and 4 at 4.15 Å)", "Sn": "9 Pr at 3.22 to 3.75 Å"}, "lowest_mixture_of_other_formulas": [{"formula": "Pr2Sn", "space_group": "Pnma", "share_of_atoms": 0.562, "formation_energy_eV_per_atom": -0.703, "structure_is_from": "Alexandria"}, {"formula": "Pr4Sn3", "space_group": "I-43d", "share_of_atoms": 0.438, "formation_energy_eV_per_atom": -0.891, "structure_is_by_analogy": true}], "energy_above_that_mixture_meV_per_atom": -23}, "structure": {"cell": {"a": 9.372, "c": 6.945}, "sites": [["Pr", "4d", "1/3", "2/3", 0], ["Pr", "6g", 0.2432, 0, 0.25], ["Sn", "6g", 0.6067, 0, 0.25]], "relaxed_in": "r²SCAN", "before_relaxation": {"source": "a calculated one from the Materials Project", "space_group": "P6_3/mcm", "cell": {"a": 9.377, "c": 6.938}, "sites": [["Pr", "4d", "1/3", "2/3", 0], ["Pr", "6g", 0.2448, 0, 0.25], ["Sn", "6g", 0.6077, 0, 0.25]]}}, "notes_on_the_results": {"notes": ["Its moments are too faint for the states to be ranked, so the kind of order isn't decided.", "Its only moments lie outside the 4f shells of Pr. The real crystal's order would be set by the 4f moments, which are left out.", "Another structure of this formula, one from the Materials Project in space group I4/mcm, lies 2 meV per atom below the crystal, which counts as a tie, and its volume is about 3% smaller.", "The relaxed crystal is itself among the listed phases, one from the Materials Project, and the Materials Project or the COD lists a sample in its space group.", "DFT often gives a metal weak moments, outside its 4f shells, that the real one lacks, so this one's may not be real."]}, "run_times": {"relaxation_and_ground_state": ["The learned potential PET-OMat, first guess at the structure, which DFT may not use (16 atoms): 16 s on 4 vCPUs (AMD EPYC).", "Our DFT code, r²SCAN single point, 3 runs (16 atoms): from 24 s (150 k-points, light settings) to 88 s (189 k-points, spin-polarised) on 4 vCPUs, summing to 2.5 min.", "Our DFT code, r²SCAN single point, 10 runs (spin-polarised, light settings): from 18 s (16 atoms, 150 k-points) to 2.4 min (32 atoms, 108 k-points) on 16 vCPUs (AMD EPYC), summing to 8.1 min.", "Our DFT code, r²SCAN relaxation (16 atoms, 96 k-points, spin-polarised, 4 steps): 5 s on one H100 GPU.", "Our DFT code, r²SCAN single point with band energies (16 atoms, 189 k-points, bands at 68 k-points, spin-polarised): 40 s on 16 vCPUs (AMD EPYC)."]}}